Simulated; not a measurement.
{"formula": "C8H12CoN2O4S", "space_group": "Pmc2_1", "property": "surface energy and band edges", "of": {"face": "(0 1 0)", "termination": "H, with 2 O (out of CO3) at 0.29 Å, CO (out of CO3) at 0.72 Å, H2S at 0.90 Å and 2 C at 1.27 Å beneath it as cut"}, "method": {"name": "r²SCAN+rVV10 on a slab", "program": "dft"}, "notes": ["The cut isn't flat, but goes round some atoms.", "The slab is bare and stoichiometric. A learned potential (PET-OMat) chose its cut and starting positions, from which r²SCAN+rVV10 relaxed it, with its middle held.", "The remaining notes are on the crystal's structure and ground state.", "Without a U, the gap in r²SCAN+rVV10 of a compound with moments on an open d shell can be several times too narrow.", "r²SCAN+rVV10 can choose the wrong magnetic order, or give one to a crystal that really has none."], "caution": "Some of these results are doubtful; see the notes after them.", "values": {"surface_energy_J_per_m2": null, "ionisation_energy_eV": null, "electron_affinity_eV": null}, "structure": {"cell": {"a": 10.743, "b": 4.759, "c": 9.691}, "sites": [["N", "4c", 0.3452, 0.045, 0], ["H", "2a", 0, 0.1376, 0.359], ["H", "2a", 0, 0.3933, 0.7125], ["H", "4c", 0.1997, 0.4199, 0.127], ["H", "4c", 0.215, 0.219, 0.4065], ["H", "4c", 0.2448, 0.0963, 0.8196], ["H", "4c", 0.335, 0.0146, 0.6002], ["H", "4c", 0.3685, 0.2528, 0.0042], ["Co", "2b", 0.5, 0.151, 0.4141], ["C", "2a", 0, -0.0292, 0.4356], ["C", "2a", 0, 0.4443, 0.1338], ["C", "4c", 0.1133, 0.131, 0.9839], ["C", "4c", 0.1129, 0.3405, 0.0846], ["C", "4c", 0.2295, 0.0059, 0.9221], ["O", "2b", 0.5, 0.106, 0.7448], ["O", "2b", 0.5, 0.4644, 0.5735], ["O", "4c", 0.3892, 0.4549, 0.2903], ["S", "2b", 0.5, 0.4148, 0.7249]], "relaxed_in": "r²SCAN+rVV10", "starting_structure": "a measured one from the Crystallography Open Database", "slab": {"atoms": 280, "thickness_A": 23.8, "surface_cell": {"a": 9.69, "b": 10.74, "gamma": 90.0}}}, "ground_state": {"method": "r²SCAN+rVV10", "program": "dft", "energy_above_hull_meV_per_atom": 163, "magnetic_order": "ferromagnetic", "kind_of_order_is_decided_in_this_method": false}, "notes_on_the_results": {"notes": ["Those differ slightly, which adds to the error of any difference between the runs, and can by itself fail a check.", "More than 3.5 Å below the face, neighbouring atoms move 0.5 Å against each other as the slab relaxes, so it may no longer be a piece of this crystal. So its figures are unreliable, and none is given as a value.", "The cut breaks 3.8 Co–O (2.22 Å) bonds per nm², besides 3.8 H···O (2.06 Å) hydrogen bonds, for the two new faces together.", "The remaining notes are on the crystal's structure and ground state.", "The magnetic order is undecided, since the lowest states are too close to rank with confidence."], "on_the_method": {"known_error": "None applies, since it gives no value."}}, "run_times": {"this_property": ["The learned potential PET-OMat, first guess at the structure, which DFT may not use (56 atoms): 18 s on 4 vCPUs (AMD EPYC).", "The learned potential PET-OMat, screening and relaxations of candidate slabs, 7 runs: from 10 s (at most 96 atoms) to 35 min (at most 200 atoms, 9 faces) on 16 vCPUs, summing to 62 min.", "r²SCAN+rVV10 relaxation in a fixed cell, 7 runs (spin-polarised, cell with vacuum): from 59 s (56 atoms, 8 k-points, 9 steps) to 11 min (280 atoms, 4 k-points, 17 steps) on 16 vCPUs (AMD EPYC), summing to 34 min.", "r²SCAN+rVV10 single point, 14 runs (spin-polarised): from 28 s (56 atoms, 45 k-points) to 6.7 min (56 atoms, 576 k-points) on 16 vCPUs (AMD EPYC), summing to 30 min.", "r²SCAN+rVV10 single point (280 atoms, 36 k-points, spin-polarised, cell with vacuum): 19 min on 32 vCPUs (Intel Xeon).", "r²SCAN+rVV10 single point with band energies, 4 runs (spin-polarised): from 23 s (56 atoms, 20 k-points, bands at 1 k-point) to 11 min (280 atoms, 6 k-points, bands at 12 k-points, cell with vacuum) on 16 vCPUs (AMD EPYC), summing to 21 min.", "HSE06 single point, 2 runs (56 atoms, spin-polarised): 2.0 min (20 k-points) and 2.7 min (6 k-points, cell with vacuum) on 16 vCPUs (AMD EPYC).", "r²SCAN+rVV10 single point, with its SCF unconverged (280 atoms, 4 k-points, spin-polarised, cell with vacuum): 30 min on 32 vCPUs (AMD EPYC).", "r²SCAN+rVV10 single point (280 atoms, 4 k-points, spin-polarised, cell with vacuum): 2.2 h on 32 vCPUs (AMD EPYC).", "Together these used 138 vCPU-hours.", "These runs were for 5 cuts of its faces together."]}}